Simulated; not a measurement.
{"step": "CH3CHCHC* → CH2CHCHC* + H*", "face": "Ir(100)", "about": "Part of a network of reactions for the thermal atomic layer deposition of Ir on itself. The slab was cut from the crystal at rev-vdW-DF2's lattice (a = 3.859 Å), and is 7.7 Å thick, with its lowest 60% of atoms held. In rev-vdW-DF2 its surface energy is 22% above that of the lowest face that was tried, (111). In rev-vdW-DF2's tests of this slab with Cl, CO and an adatom, a finer k-mesh than the energies' moved an energy of adsorption by up to 0.009 eV (0.5%), a wider cell (where the site was the same) by 0.02 eV (0.9%), and more held layers by 0.06 eV (3.3%), where the percentages are of those energies' mean size. This face is as it was cut. A real clean Ir(100) takes on a denser, nearly hexagonal top layer, which many adsorbates undo, and which wasn't calculated.", "method": "Plane-wave PAW DFT in our DFT code. rev-vdW-DF2 made the structures and vibrations, from starts that learned potentials proposed, and r²SCAN+rVV10, optB88-vdW and RPBE are single points on those structures. optB88-vdW is close kin to rev-vdW-DF2, so their agreement shows little, and RPBE has no dispersion, so it binds large fragments too weakly. A star marks what is adsorbed. Each fragment is alone in its cell on a clean face, where a film that grows is crowded and rough. Energies are electronic, with no zero-point energy unless they say so. The slab is Ir80, with its lowest 48 atoms held, in a cell of 1.19 nm² by 25 Å, with a dipole correction. Its k-mesh is 2×2 shifted for structures and 3×3 shifted for energies, which are extrapolated from a Gaussian smearing of 0.2 eV. Each energy had a search for lower electronic states. rev-vdW-DF2's also tested for a magnet, and the other methods have spin only where it found one. Wavenumbers are with the slab held still, so by the reduced mass the stretch of a bond to one of its atoms is too low, by up to about half where that atom is much the lighter. Reactants and products are each at their lowest found, and apart, from runs that aren't among those timed here. Atoms count as bonded within 1.22 times the sum of their covalent radii plus 0.1 Å, and hollows of different stacking aren't told apart.", "search": "The learned potential PET-MAD began 18 scans and 40 guesses with the bonds half made, and refined the lowest, which it also tried at 24 other places. Another learned potential climbed from 32 copies of the lowest tops. DFT tried 2 of the lowest paths, and a lower one may exist. Moves between sites and conformers are taken to be faster than the step. One calculator jumped between all these structures, which is the likely cause of any warning on its trajectory's energy.", "known_errors": ["Against 15 barriers of small molecules on Ru, Rh, Ir and NiAl, derived from measurements (three are those of functionals that match molecular beams, one of them RPBE), the mean absolute error was 0.41 eV (46% of the mean size) in rev-vdW-DF2, 0.50 (55%) in r²SCAN+rVV10, 0.35 (39%) in optB88-vdW and 0.16 (18%) in RPBE. On average rev-vdW-DF2 put the 7 from the gas 0.56 eV (77%) too low, the 5 splittings on the surface 0.29 eV (31%) too low and the 3 recombinations 0.28 eV (22%) too high. In rev-vdW-DF2, 29 differences between them of over 0.2 eV (0.87 on average) were 58% off, and 86% had the right sign. So rev-vdW-DF2 missed our pass mark (0.2 eV and 25%, with differences under 50% off and 85% right in sign). RPBE met it. Trends between faces are barely tested. No measured case had a halogen, a precursor or a large ligand, or was on Mo or a silicide.", "A random 162 steps were searched again on PET-MAD alone, about three times as hard and from another seed. In rev-vdW-DF2 its top was over 0.1 eV lower (about 14% of a typical barrier) in 24, and that much higher in 11. Only 10 of the lower ones were converged saddles that lead to the products, and those were at most 0.5 eV lower.", "As a test of the program alone, VASP made r²SCAN+rVV10 single points on the same structures for 1099 steps of smaller fragments without spin. Its barriers differed from our DFT code's by a mean 0.004 eV (0.6% of their mean size), and by at most 0.03."], "outcome": "The top is a saddle that was converged on DFT's forces, with a negative curvature along its mode. DFT relaxations from its two sides gave the structures before and after it. Those could stop at 0.05 eV/Å, so either may be a shelf and no true minimum.", "top_above_the_reactants_eV": {"rev-vdW-DF2": 0.54, "r²SCAN+rVV10": 0.54, "optB88-vdW": 0.66, "RPBE": 0.75, "range": "0.21 eV, 34% of their mean size (0.12 eV without RPBE)"}, "reaction_energy_eV": {"rev-vdW-DF2": -0.27, "r²SCAN+rVV10": -0.33, "optB88-vdW": -0.15, "RPBE": -0.03, "range": "0.30 eV, 154% of their mean size (0.18 eV without RPBE)", "signs": "too near zero to tell"}, "rates": {"about": "By transition-state theory, at kT/h over the highest in free energy of the top and the two sides, with no tunnelling, diffusion or count of equivalent paths. Where two fragments meet, a constant is per site, and is to be multiplied by both coverages. The adsorbate's atoms vibrate harmonically on a rigid slab, with imaginary modes and those under 50 cm⁻¹ raised to that, which understates the entropy of what is loosely bound.", "°C": [200, 300, 400], "forward": {"rev-vdW-DF2_zero_point_change_to_the_top_eV": -0.17, "rev-vdW-DF2_prefactor_over_the_top_at_300_°C_per_s": "1.6e+12", "log10_rate_constant_per_s": {"rev-vdW-DF2": [8.3, 9.0, 9.5], "r²SCAN+rVV10": [8.2, 9.0, 9.5], "optB88-vdW": [6.9, 7.9, 8.6], "RPBE": [6.1, 7.2, 8.0], "range": [2.2, 1.8, 1.5], "range_without_RPBE": [1.4, 1.1, 0.9]}}, "backward": {"rev-vdW-DF2_zero_point_change_to_the_top_eV": -0.01, "rev-vdW-DF2_prefactor_over_the_top_at_300_°C_per_s": "7.3e+12", "log10_rate_constant_per_s": {"rev-vdW-DF2": [4.3, 5.9, 6.9], "r²SCAN+rVV10": [3.6, 5.3, 6.4], "optB88-vdW": [4.3, 5.8, 6.9], "RPBE": [4.6, 6.1, 7.1], "range": [1.0, 0.8, 0.7], "range_without_RPBE": [0.7, 0.6, 0.5]}}}, "in_rev-vdW-DF2": {"apart": {"CH3CHCHC*": "C to 2 Ir; C to 1 Ir (×2)", "CH2CHCHC*": "C to 3 Ir; C to 1 Ir (×3)", "H*": "H to 2 Ir"}, "along_the_path": {"before": {"eV_against_the_top_on_the_structures_mesh": -0.52, "parting_C6–H8_Å": 1.1, "bonded": "C to 2 Ir; C to 1 Ir (×2)"}, "top": {"eV_against_the_top_on_the_structures_mesh": 0.0, "parting_C6–H8_Å": 1.49, "bonded": "C to 3 Ir; C to 1 Ir (×3); H to 1 Ir"}, "after": {"eV_against_the_top_on_the_structures_mesh": -0.44, "parting_C6–H8_Å": 2.46, "bonded": "C to 3 Ir; C to 1 Ir (×3); H to 2 Ir"}}, "at_the_top": {"bonds_to_the_slab_Å": {"C1–Ir(s)": [1.99, 2.06, 2.33], "C2–Ir(s)": [2.22], "C4–Ir(s)": [2.11], "C6–Ir(s)": [2.42], "H8–Ir(s)": [1.75]}, "own_bonds_Å": {"C1–C2": 1.45, "C2–H3": 1.1, "C2–C4": 1.5, "C4–H5": 1.1, "C4–C6": 1.49, "C6–H7": 1.1, "C6–H9": 1.09}, "bader_charge_e": -0.38, "bader_charges_e": {"C1": -0.38, "C2": -0.07, "H3": 0.07, "C4": -0.08, "H5": 0.06, "C6": -0.11, "H7": 0.06, "H8": -0.01, "H9": 0.07}, "work_function_eV": {"clean": 5.81, "with_it": 5.06}, "d_band_centre_of_the_bonded_atoms_when_clean_eV": -2.02, "largest_move_of_a_slab_atom_Å": 0.13, "wavenumbers_cm-1": "846i 162 172 267 315 381 405 429 518 609 618 737 795 875 909 1060 1071 1087 1107 1241 1276 1374 1612 2943 2958 2971 3048", "structure_Å": "C1 0.00 0.00 1.17; C2 -0.13 1.21 1.97; H3 -0.89 1.27 2.75; C4 1.15 2.00 2.04; H5 1.97 1.48 2.55; C6 1.13 3.47 2.30; H7 0.33 3.82 2.97; H8 0.29 4.21 1.33; H9 2.09 3.87 2.64; Ir(s) -1.26 -1.08 0.08; Ir(s) -1.19 1.68 0.07; Ir(s) 1.45 -1.00 0.10; Ir(s) 1.56 1.72 -0.01; Ir(s) 1.52 4.41 0.10"}}, "run_times": ["a search for a fragment's poses with the learned potential PET-MAD (89 atoms): 975 s on 16 vCPUs (Intel Xeon).", "a search for a step's saddles with the learned potential PET-MAD (89 atoms): 604 s on 16 vCPUs (AMD EPYC).", "rev-vdW-DF2 search for a saddle and its ends in our DFT code, with the learned potential PET-MAD choosing the steps (89 atoms): 1,466 s on 16 vCPUs (Intel Xeon).", "rev-vdW-DF2 relaxation of a slab in our DFT code (80 atoms): 58 s on 16 vCPUs (Intel Xeon).", "rev-vdW-DF2 single point on a slab in our DFT code, with a search for lower electronic states, 3 runs (80 to 89 atoms): 29 to 1,400 s each on 16 vCPUs (AMD EPYC, Intel Xeon).", "r²SCAN+rVV10 single point on a slab in our DFT code, with a search for lower electronic states, 2 runs (80 to 89 atoms): 193 to 435 s each on 16 vCPUs (AMD EPYC, Intel Xeon).", "optB88-vdW single point on a slab in our DFT code, with a search for lower electronic states, 2 runs (80 to 89 atoms): 49 to 153 s each on 16 vCPUs (AMD EPYC, Intel Xeon).", "RPBE single point on a slab in our DFT code, with a search for lower electronic states, 2 runs (80 to 89 atoms): 56 to 64 s each on 16 vCPUs (AMD EPYC).", "searches for saddles and their ends with a learned potential, and not DFT (89 atoms): 31 s on one shared H100.", "rev-vdW-DF2 force constants of an adsorbate by finite differences in our DFT code, 2 runs (89 atoms): 877 to 957 s each on 16 vCPUs (Intel Xeon)."]}